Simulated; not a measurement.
{"series": "Capture at the levels of Mg_Ga–Zn_Ga in wurtzite GaN", "what_changes": "the charge", "about": "These values are gathered from the members' own records, and the series may have further members that aren't given here. A pair of members is compared in the methods that have both. The methods disagree on it if two put it in opposite orders, each by more than any stated margin, and it's otherwise too close to tell if one is within that margin. Signs are counted likewise. A percentage is null where the mean size is within the margin. Agreement between methods doesn't show that they're right.", "quantities": [{"quantity": "the level above the valence band, in eV", "methods_and_checks": ["DFT, in supercells of 120 to 224 sites, with the screened hybrid HSE06, r²SCAN with 1/ε∞ of exact exchange (DD-r²SCAN), the middle-range hybrid HISS and plain r²SCAN. Each has its own band edges and its own curves, along the line between the two charges' minima. A small v is a vacancy. HSE06's levels passed their lab check, missing 55 measured ones, mostly in Si, Ge and GaN, by 0.13 eV on average (10% of the gap), while HISS's and r²SCAN's failed it. HSE06's differences within a host missed by 0.14 eV, nearly their own mean size, its only three in oxides were about 0.4 eV too shallow, and no gate oxide or silicon nitride was checked."], "members": [{"member": "(0/-1)", "note": "Its own record has further notes.", "HSE06": 0.21, "DD-r²SCAN": 0.41, "HISS": 0.39, "r²SCAN": 0.16}, {"member": "(-1/-2)", "note": "Its own record has further notes.", "HSE06": 1.02, "DD-r²SCAN": 1.29, "HISS": 1.37, "r²SCAN": 0.71}], "agreement": {"margin": 0.03, "all methods": {"on_each_member's_sign": {"disagree": 0}, "on_each_pair's_order": {"disagree": 0}}, "DD-r²SCAN against HSE06": {"on_each_member's_sign": {"disagree": 0}, "on_each_pair's_order": {"disagree": 0}, "mean_difference": 0.235, "mean_absolute_difference_as_percent_of_the_mean_size": 38.2, "mean_absolute_difference_in_changes_between_members_as_percent_of_their_mean_size": 8.6}, "HISS against HSE06": {"on_each_member's_sign": {"disagree": 0}, "on_each_pair's_order": {"disagree": 0}, "mean_difference": 0.265, "mean_absolute_difference_as_percent_of_the_mean_size": 43.1, "mean_absolute_difference_in_changes_between_members_as_percent_of_their_mean_size": 21.0}, "r²SCAN against HSE06": {"on_each_member's_sign": {"disagree": 0}, "on_each_pair's_order": {"disagree": 0}, "mean_difference": -0.18, "mean_absolute_difference_as_percent_of_the_mean_size": 29.3, "mean_absolute_difference_in_changes_between_members_as_percent_of_their_mean_size": 32.1}}}, {"quantity": "the mean of the two charges' relaxation energies, in eV", "methods_and_checks": ["DFT, in supercells of 120 to 224 sites, with the screened hybrid HSE06, r²SCAN with 1/ε∞ of exact exchange (DD-r²SCAN), the middle-range hybrid HISS and plain r²SCAN. Each has its own band edges and its own curves, along the line between the two charges' minima. A small v is a vacancy. These missed their lab check: 20 in HSE06, mostly in GaN, were too large by 0.17 eV on average (53% of their mean), as an offset and not a factor, though changes within a host were good to 28%."], "members": [{"member": "(0/-1)", "note": "Its own record has further notes. DD-r²SCAN's and HISS's rest on an extended curve.", "HSE06": 0.18, "DD-r²SCAN": 0.2, "HISS": 0.72, "r²SCAN": 0.16}, {"member": "(-1/-2)", "note": "Its own record has further notes.", "HSE06": 0.46, "DD-r²SCAN": 0.52, "HISS": 0.69}]}, {"quantity": "the classical barrier to capturing an electron, in eV, where the level is in the gap and the curves give one under 2.5", "methods_and_checks": ["DFT, in supercells of 120 to 224 sites, with the screened hybrid HSE06, r²SCAN with 1/ε∞ of exact exchange (DD-r²SCAN), the middle-range hybrid HISS and plain r²SCAN. Each has its own band edges and its own curves, along the line between the two charges' minima. A small v is a vacancy. These missed their lab check: half of 16 in HSE06 were 0.12 to 2.3 eV where the measured activation energy is under 0.09, so a high one doesn't show that the real capture is slow."], "members": [{"member": "(0/-1)", "note": "Its own record has further notes. HSE06's is over 2.5. HISS's rests on an extended curve."}, {"member": "(-1/-2)", "note": "Its own record has further notes."}]}, {"quantity": "the classical barrier to capturing a hole, in eV, where the level is in the gap and the curves give one under 2.5", "methods_and_checks": ["DFT, in supercells of 120 to 224 sites, with the screened hybrid HSE06, r²SCAN with 1/ε∞ of exact exchange (DD-r²SCAN), the middle-range hybrid HISS and plain r²SCAN. Each has its own band edges and its own curves, along the line between the two charges' minima. A small v is a vacancy. These missed their lab check: half of 16 in HSE06 were 0.12 to 2.3 eV where the measured activation energy is under 0.09, so a high one doesn't show that the real capture is slow."], "members": [{"member": "(0/-1)", "note": "Its own record has further notes. HSE06's, DD-r²SCAN's and HISS's rest on an extended curve.", "HSE06": 0.0, "DD-r²SCAN": 0.07, "HISS": 0.02, "r²SCAN": 0.0}, {"member": "(-1/-2)", "note": "Its own record has further notes. HSE06's, DD-r²SCAN's, HISS's and r²SCAN's rest on an extended curve."}]}]}